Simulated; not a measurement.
{"formula": "La3AlSe6", "space_group": "Cmc2_1", "property": "electric field gradients and quadrupole couplings", "method": {"name": "r²SCAN+rVV10", "program": "dft", "known_error": "In our tests on 74 crystals, 83 quadrupole couplings of various elements lay typically 10% from the measured ones, and within 25% four times in five, though small ones can be far off."}, "notes": ["The gradients are for atoms at rest. Vzz is the tensor's principal value of largest size. A coupling is the size of eQVzz/h, for the isotope's tabulated quadrupole moment Q (Stone, IAEA, INDC(NDS)-0833, 2021). A site's number counts its element's sites in the structure's order.", "The remaining notes are on the crystal's structure and ground state.", "The gap in r²SCAN+rVV10 is typically 20 to 30% too narrow, by our tests."], "structure": {"cell": {"a": 11.627, "b": 14.387, "c": 6.975}, "sites": [["La", "4a", 0, 0.1023, 0], ["La", "8b", 0.1838, 0.3998, 0.0842], ["Al", "4a", 0, 0.3016, 0.6285], ["Se", "4a", 0, 0.2821, 0.2888], ["Se", "4a", 0, 0.4577, 0.7604], ["Se", "8b", 0.1613, 0.0272, 0.2925], ["Se", "8b", 0.163, 0.2379, 0.79]], "relaxed_in": "r²SCAN+rVV10", "starting_structure": "a calculated one from the Alexandria database"}, "values": {"sites": {"La1": {"Vzz_1e21_V_per_m2": 4.67, "asymmetry": 0.4, "isotope": "139La", "quadrupole_coupling_size_MHz": 23.3, "highest_NQR_line_MHz": 4.9}, "La2": {"Vzz_1e21_V_per_m2": -6.96, "asymmetry": 0.5, "isotope": "139La", "quadrupole_coupling_size_MHz": 34.7, "highest_NQR_line_MHz": 7.24}, "Al": {"Vzz_1e21_V_per_m2": 0.69, "asymmetry": 0.66, "Vzz_axis": "along b", "isotope": "27Al", "quadrupole_coupling_size_MHz": 2.43, "highest_NQR_line_MHz": 0.68}, "Se1": {"Vzz_1e21_V_per_m2": 16.4, "asymmetry": 0.15}, "Se2": {"Vzz_1e21_V_per_m2": 7.63, "asymmetry": 0.26}, "Se3": {"Vzz_1e21_V_per_m2": -2.58, "asymmetry": 0.44}, "Se4": {"Vzz_1e21_V_per_m2": 10.9, "asymmetry": 0.44}}}, "ground_state": {"method": "r²SCAN+rVV10", "program": "dft", "energy_above_hull_meV_per_atom": 24, "magnetic_order": "none"}, "notes_on_the_results": {"notes": ["By Löwdin's projections, Al's p orbital along the axis of Vzz holds 0.55 electrons, and the two across it 0.57 each on average. These counts move charge from anions to cations, so they compare only between sites with like neighbours, and to about 0.03 electron. In our tests an imbalance of under 0.2 electron followed the gradient poorly."]}, "run_times": {"this_property": ["r²SCAN+rVV10 single point with electric field gradients (20 atoms, 64 k-points): 23 s on 16 vCPUs (AMD EPYC).", "r²SCAN+rVV10 single point (20 atoms, 64 k-points): 36 s on 16 vCPUs (AMD EPYC).", "Together these used 16 vCPU-minutes."]}}